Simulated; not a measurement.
{"formula": "Ag2Sc2GeO6", "space_group": "C2/m", "property": "elastic stiffness", "method": {"name": "r²SCAN, from the stresses under strains of about 1% with the atoms relaxed, at 0 K", "program": "dft", "known_error": "In our tests of r²SCAN on semiconductors and insulators without moments, the bulk modulus was typically 6% from the measured one (167 crystals), and the shear modulus 4%, mostly too high (57)."}, "notes": ["The constants are the independent ones, in Voigt's notation, with x along a and y in the plane of a and b.", "The first three moduli are a polycrystal's, as Hill's means of Reuss's and Voigt's bounds, and they give the sound speeds and the Debye temperature. The hydrostatic bulk modulus is a single crystal's, in the limit of zero pressure. The minimum conductivity is Cahill's estimate of what vibrations alone would carry in the same solid fully disordered, at high temperature, and isn't the crystal's.", "An elastically stable crystal can still have unstable vibrations.", "The remaining notes are on the crystal's structure and ground state.", "r²SCAN puts Cu's and Ag's filled d levels too high, so such a compound's gap is typically 0.8 to 1.5 eV too narrow, and can close."], "caution": "Some of these results are doubtful; see the notes after them.", "values": {"bulk_modulus_GPa": 102, "shear_modulus_GPa": 33.2, "young_modulus_GPa": 89.9, "poisson_ratio": 0.35, "elastically_stable": true, "elastic_constants_GPa": {"C11": 229, "C12": 70.7, "C13": 43.6, "C22": 227, "C23": 44.8, "C33": 237, "C44": 5.3, "C55": 7.3, "C66": 81.9, "C15": 5.9, "C25": 6.2, "C35": 22.1, "C46": 1.0}, "density_g_per_cm3": 5.11, "hydrostatic_bulk_modulus_GPa": 90.9, "bulk_modulus_bounds_GPa": [90.9, 112], "shear_modulus_bounds_GPa": [12.0, 54.5], "universal_anisotropy_index": 18, "bulk_over_shear_modulus": 3.06, "young_moduli_along_x_y_z_GPa": [202, 200, 166], "linear_compressibilities_along_x_y_z_per_TPa": [3.01, 3.04, 4.95], "longitudinal_sound_speed_km_per_s": 5.34, "transverse_sound_speed_km_per_s": 2.55, "mean_sound_speed_km_per_s": 2.87, "debye_temperature_K": 354, "minimum_lattice_thermal_conductivity_W_per_m_K": 1.0}, "structure": {"cell": {"a": 5.334, "b": 9.336, "c": 6.272, "beta": 99.34}, "sites": [["Ag", "4g", 0, 0.1589, 0], ["Sc", "4h", 0, 0.3379, 0.5], ["Ge", "2c", 0, 0, 0.5], ["O", "4i", 0.3304, 0, 0.6522], ["O", "8j", 0.1175, 0.1554, 0.3346]], "relaxed_in": "r²SCAN", "starting_structure": "a calculated one from the Alexandria database"}, "ground_state": {"method": "r²SCAN", "program": "dft", "energy_above_hull_meV_per_atom": 88, "magnetic_order": "none"}, "notes_on_the_results": {"notes": ["The crystal is so anisotropic that its polycrystal's shear modulus, and what follows from that, is only a rough guide."]}, "run_times": {"this_property": ["r²SCAN relaxation in a fixed cell for the elastic constants, 9 runs (11 atoms, 120 k-points): from 9 s (2 steps) to 25 s (5 steps) on 16 vCPUs (Intel Xeon), summing to 2.5 min."]}}